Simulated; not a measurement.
{"material": "amorphous Y₀.₇P₀.₃O₁.₈ on monolayer WSe₂", "family": "amorphous insulators on monolayer channels", "design": {"channel": "WSe2", "host": "Y", "guest": "P", "share": 0.3, "nitrogen": 0}, "what": "one cell of amorphous Y₀.₇P₀.₃O₁.₈", "formula": "Y25O65P11", "method": "Quenched from the melt with the learned potential PET-MAD, which also gave the vibrations, and relaxed with its cell in r²SCAN (our DFT code). The gap with vibrations is from one snapshot, so its difference from the gap at rest is noisy. A gap is at Γ. It passes over one filled level for every 20 anions, and up to as many empty ones that are spread over fewer than ten atoms. The optical permittivity is from r²SCAN in VASP.", "check_against_measurements": {"summary": "This method failed its check, against 20 barriers for holes by photoemission on MoS₂ and WS₂ of one or more layers. A change of insulator was 1.31 eV off (root mean square), where 0.5 was allowed and predicting no change gives 1.28. The values were 1.0 eV off, and the worst, one each of TiO₂ and ZnO, 2.5 eV. Three changes of channel on silica were 0.95 eV off, against 0.57. Six conduction edges by internal photoemission were from 0.4 eV too low to 1.4 eV too high. These figures are from before hydrogen was tethered to the anions in the melt. The channel's gap, which the barrier for electrons subtracts, is unchecked, as are the density, the permittivity and the bonds.", "properties": {}}, "caveats": ["By our own rule, a cell is partly crystallised if its cations' strongest Bragg peak is over half a perfect crystal's. Glassy ones have 0.15 to 0.4 of it, and some lie between.", "The hybrid's gaps of these glasses can miss those of real films by about 2 eV either way. Silica's is 9.9 eV against a measured 8.9 (Afanas'ev and Stesmans, 2000)."], "quench_ps": 13.8, "partly_crystallised": false, "density_g_cm3": 4.355, "optical_permittivity_zz": 3.222, "gap_ev": {"r2scan": 4.877, "hse06": 5.92, "dielectric_dependent_pbe0": 7.231, "dielectric_dependent_pbe0_with_vibrations": 7.04}, "cations": {"P": {"anions_around": 4.0, "median_bond_angstrom": 1.541}, "Y": {"anions_around": 7.0, "median_bond_angstrom": 2.342}}, "largest_force_left_ev_angstrom": 0.046, "structure_from_learned_potential": {"lattice_angstrom": [[11.06, 0.0, 0.0], [0.0, 11.06, 0.0], [0.0, 0.0, 11.06]], "sites_fractional": [["O", 0.5957, 0.0986, 0.979], ["O", 0.3559, 0.3629, 0.4988], ["O", 0.6462, 0.3214, 0.0563], ["O", 0.8332, 0.0921, 0.5238], ["Y", 0.9258, 0.5807, 0.0077], ["Y", 0.1753, 0.3613, 0.1465], ["O", 0.2697, 0.1702, 0.2407], ["Y", 0.2623, 0.1955, 0.5038], ["O", 0.8292, 0.7671, 0.9614], ["O", 0.1872, 0.0805, 0.6542], ["P", 0.4627, 0.5241, 0.2088], ["O", 0.6515, 0.9861, 0.3247], ["Y", 0.9786, 0.0122, 0.6214], ["O", 0.5913, 0.4935, 0.2587], ["O", 0.6061, 0.6172, 0.7451], ["P", 0.2263, 0.7282, 0.0212], ["P", 0.9902, 0.3098, 0.6823], ["Y", 0.7511, 0.5836, 0.3859], ["O", 0.9465, 0.9111, 0.0898], ["Y", 0.8836, 0.2483, 0.4034], ["O", 0.2396, 0.7969, 0.9006], ["Y", 0.7042, 0.4543, 0.6439], ["Y", 0.3764, 0.5565, 0.5552], ["P", 0.6577, 0.4134, 0.9549], ["O", 0.9177, 0.427, 0.6872], ["O", 0.3999, 0.9789, 0.2295], ["O", 0.1174, 0.9363, 0.2566], ["O", 0.8442, 0.6477, 0.184], ["O", 0.0292, 0.2782, 0.5531], ["O", 0.1128, 0.8224, 0.6705], ["Y", 0.6898, 0.1271, 0.172], ["O", 0.9748, 0.6188, 0.404], ["O", 0.721, 0.5317, 0.9912], ["P", 0.8303, 0.8979, 0.0156], ["O", 0.433, 0.0637, 0.5999], ["O", 0.1347, 0.472, 0.3131], ["O", 0.0637, 0.4563, 0.0221], ["O", 0.5555, 0.7815, 0.9535], ["O", 0.4294, 0.9533, 0.7919], ["O", 0.2636, 0.3254, 0.9574], ["Y", 0.178, 0.4852, 0.8576], ["Y", 0.4625, 0.6209, 0.8783], ["P", 0.6645, 0.8584, 0.374], ["P", 0.1123, 0.5845, 0.3866], ["O", 0.1601, 0.5764, 0.5174], ["O", 0.4883, 0.6075, 0.1003], ["O", 0.1599, 0.6997, 0.3207], ["Y", 0.4705, 0.9481, 0.0004], ["O", 0.9588, 0.3226, 0.2123], ["Y", 0.5464, 0.3495, 0.4138], ["Y", 0.9886, 0.661, 0.623], ["O", 0.7943, 0.416, 0.4524], ["O", 0.0965, 0.0096, 0.8918], ["O", 0.0877, 0.1107, 0.4103], ["O", 0.2739, 0.6001, 0.0052], ["O", 0.6187, 0.0633, 0.7262], ["O", 0.7949, 0.6394, 0.5816], ["O", 0.3264, 0.5628, 0.7469], ["Y", 0.6631, 0.704, 0.1038], ["P", 0.9437, 0.2051, 0.1395], ["O", 0.7243, 0.36, 0.8442], ["O", 0.49, 0.1762, 0.1797], ["O", 0.3686, 0.7554, 0.5172], ["P", 0.4784, 0.0708, 0.7312], ["O", 0.4348, 0.1446, 0.3914], ["O", 0.7198, 0.9115, 0.0999], ["O", 0.8929, 0.1133, 0.2319], ["O", 0.5249, 0.4337, 0.9146], ["P", 0.117, 0.9782, 0.3884], ["Y", 0.2885, 0.8892, 0.6358], ["O", 0.2455, 0.9536, 0.4383], ["O", 0.2964, 0.8064, 0.1136], ["O", 0.5806, 0.7708, 0.3018], ["O", 0.0713, 0.1788, 0.0894], ["O", 0.0202, 0.6236, 0.8235], ["Y", 0.1646, 0.0004, 0.0762], ["O", 0.3936, 0.4089, 0.1708], ["O", 0.8314, 0.9819, 0.9071], ["Y", 0.6398, 0.0978, 0.5079], ["O", 0.885, 0.8447, 0.6998], ["Y", 0.6993, 0.7743, 0.6823], ["O", 0.1099, 0.3242, 0.7559], ["O", 0.0891, 0.7292, 0.0556], ["O", 0.6205, 0.2806, 0.582], ["O", 0.8499, 0.2048, 0.0373], ["O", 0.6879, 0.2188, 0.3439], ["Y", 0.7508, 0.1574, 0.8608], ["Y", 0.4444, 0.2582, 0.0001], ["Y", 0.9705, 0.7844, 0.2641], ["Y", 0.3517, 0.7912, 0.3263], ["O", 0.9229, 0.199, 0.7397], ["P", 0.3957, 0.1151, 0.261], ["O", 0.39, 0.5912, 0.3066], ["O", 0.6311, 0.8678, 0.51], ["O", 0.4259, 0.1825, 0.7945], ["O", 0.7921, 0.8056, 0.3635], ["O", 0.0191, 0.8988, 0.4474], ["Y", 0.0308, 0.8286, 0.8511], ["O", 0.5726, 0.525, 0.5047], ["Y", 0.2085, 0.159, 0.8376], ["O", 0.3212, 0.081, 0.9947]]}, "structure_after_r2scan": {"lattice_angstrom": [[10.732, -0.226, -0.087], [-0.226, 11.32, -0.291], [-0.087, -0.291, 11.324]], "sites_fractional": [["O", 0.5779, 0.0897, 0.9981], ["O", 0.3615, 0.3731, 0.4927], ["O", 0.6407, 0.3198, 0.0105], ["O", 0.8371, 0.1115, 0.5382], ["Y", 0.9218, 0.5887, 0.0091], ["Y", 0.1579, 0.3642, 0.136], ["O", 0.2687, 0.1657, 0.2013], ["Y", 0.273, 0.2078, 0.53], ["O", 0.8165, 0.7725, 0.9589], ["O", 0.1832, 0.0636, 0.6491], ["P", 0.4596, 0.5175, 0.2029], ["O", 0.6681, 0.9758, 0.3481], ["Y", 0.9753, 0.0137, 0.6227], ["O", 0.5889, 0.4801, 0.2496], ["O", 0.5763, 0.6131, 0.7188], ["P", 0.2191, 0.7315, 0.0489], ["P", 0.0481, 0.3093, 0.6703], ["Y", 0.7584, 0.5746, 0.3844], ["O", 0.9521, 0.9073, 0.0851], ["Y", 0.8846, 0.2502, 0.4115], ["O", 0.2082, 0.8339, 0.9623], ["Y", 0.6975, 0.4531, 0.632], ["Y", 0.3903, 0.5595, 0.5661], ["P", 0.6478, 0.4169, 0.9218], ["O", 0.9984, 0.432, 0.7021], ["O", 0.4317, 0.0045, 0.205], ["O", 0.1275, 0.9367, 0.2518], ["O", 0.8342, 0.6531, 0.1818], ["O", 0.0515, 0.2808, 0.5378], ["O", 0.1115, 0.8019, 0.6745], ["Y", 0.6707, 0.0961, 0.1935], ["O", 0.9765, 0.6189, 0.401], ["O", 0.7084, 0.5363, 0.9697], ["P", 0.8246, 0.8991, 0.0211], ["O", 0.4353, 0.0664, 0.6007], ["O", 0.1334, 0.4857, 0.2943], ["O", 0.0439, 0.4516, 0.0135], ["O", 0.5377, 0.778, 0.9546], ["O", 0.4233, 0.9549, 0.782], ["O", 0.2454, 0.3227, 0.9544], ["Y", 0.1634, 0.4792, 0.8548], ["Y", 0.4537, 0.6144, 0.8726], ["P", 0.6733, 0.8495, 0.3875], ["P", 0.1163, 0.5875, 0.3815], ["O", 0.168, 0.5674, 0.5061], ["O", 0.486, 0.5935, 0.0968], ["O", 0.1673, 0.7063, 0.3354], ["Y", 0.4429, 0.9401, 0.9926], ["O", 0.9554, 0.3177, 0.2285], ["Y", 0.5373, 0.3441, 0.3976], ["Y", 0.0127, 0.6276, 0.6309], ["O", 0.8102, 0.4183, 0.4636], ["O", 0.0755, 0.0146, 0.8841], ["O", 0.1335, 0.1144, 0.4007], ["O", 0.2624, 0.62, 0.9823], ["O", 0.6196, 0.0775, 0.7352], ["O", 0.8109, 0.631, 0.598], ["O", 0.3047, 0.5679, 0.7446], ["Y", 0.6544, 0.7072, 0.1006], ["P", 0.9294, 0.2001, 0.1578], ["O", 0.725, 0.366, 0.8186], ["O", 0.4974, 0.2151, 0.1969], ["O", 0.3762, 0.7477, 0.5234], ["P", 0.4755, 0.073, 0.7327], ["O", 0.4123, 0.151, 0.3828], ["O", 0.7208, 0.905, 0.1144], ["O", 0.8947, 0.1066, 0.2464], ["O", 0.5098, 0.4291, 0.8868], ["P", 0.1393, 0.9817, 0.3823], ["Y", 0.2836, 0.8865, 0.6223], ["O", 0.2647, 0.938, 0.4297], ["O", 0.3162, 0.7834, 0.1392], ["O", 0.5854, 0.7683, 0.3042], ["O", 0.0476, 0.1819, 0.0856], ["O", 0.0134, 0.6329, 0.837], ["Y", 0.146, 0.0145, 0.0725], ["O", 0.3763, 0.4092, 0.1589], ["O", 0.8127, 0.9902, 0.9295], ["Y", 0.6389, 0.1052, 0.5168], ["O", 0.8708, 0.8732, 0.7085], ["Y", 0.7007, 0.7653, 0.6758], ["O", 0.1885, 0.3166, 0.7108], ["O", 0.0878, 0.7065, 0.0992], ["O", 0.6054, 0.2867, 0.5697], ["O", 0.8161, 0.1985, 0.0748], ["O", 0.6861, 0.2082, 0.3548], ["Y", 0.7284, 0.1618, 0.8966], ["Y", 0.4301, 0.2573, 0.0064], ["Y", 0.978, 0.7825, 0.2687], ["Y", 0.3668, 0.7793, 0.3362], ["O", 0.9854, 0.2106, 0.7403], ["P", 0.3955, 0.131, 0.2478], ["O", 0.3945, 0.5859, 0.3023], ["O", 0.6314, 0.8573, 0.5174], ["O", 0.4213, 0.1805, 0.797], ["O", 0.8009, 0.7946, 0.3824], ["O", 0.0298, 0.9179, 0.4433], ["Y", 0.0158, 0.8341, 0.8425], ["O", 0.5859, 0.5237, 0.4879], ["Y", 0.1961, 0.1542, 0.8317], ["O", 0.3094, 0.0834, 0.9819]]}, "run_times": ["r²SCAN and HSE06 on the channel in our DFT code, 2 runs (3 to 12 atoms): 24 to 45 s each on 16 vCPUs (AMD EPYC, Intel Xeon).", "melt, quench and vibrations of the glass with PET-MAD, 6 runs (101 atoms): 1,452 to 2,289 s each on 4 vCPUs (AMD EPYC).", "r²SCAN relaxation of the glass in our DFT code, 6 runs (101 atoms): 129 to 437 s each on 16 vCPUs (AMD EPYC).", "levels of the glass in our DFT code, once with HSE06 and twice with dielectric-dependent PBE0, 6 runs (101 atoms): 184 to 382 s each on 16 vCPUs (AMD EPYC).", "melt and quench of the film with PET-MAD, 16 runs (135 atoms): 2,142 to 3,860 s each on 4 vCPUs (AMD EPYC).", "relaxation of the sheet on the film with PET-MAD and D3, 16 runs (171 atoms): 523 to 756 s each on 4 vCPUs (AMD EPYC).", "r²SCAN+rVV10 relaxation of the stack in our DFT code, 16 runs (171 atoms): 76 to 296 s each on 16 vCPUs (AMD EPYC, Intel Xeon)."]}